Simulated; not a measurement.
{"formula": "CuMgF5", "space_group": "P2_1/c", "property": "relaxed structure and formation energy", "method": {"name": "r²SCAN", "program": "dft", "known_error": "On oxides and halides in our tests, it missed measured formation enthalpies by 0.07 eV per atom and volumes by 1% on average. Its competing phases and elements may have used any of our builds. Put on one zero, their energies agreed within 0.13 meV per atom in nine of ten, but about one magnetic run in fifty ended in another state."}, "notes": ["The hull is built from a list of measured and predicted phases of these elements, in the same method. Most of those were relaxed by a learned potential and then loosely by DFT, which in a few left the potential's cell as it was.", "In our tests the cohesive energies of 22 transition metals missed by 0.4 eV per atom on average, and a compound carries its elements' errors in proportion.", "A label such as F1 counts that element's sites, in the structure's order.", "The formation energy is relative to fcc Cu, hcp Mg and F₂ molecules.", "r²SCAN can choose the wrong magnetic order, or give one to a crystal that really has none."], "caution": "Some of these results are doubtful; see the notes after them.", "values": {"formation_energy_eV_per_atom": -2.533, "energy_above_hull_meV_per_atom": 61, "cohesive_energy_eV_per_atom": 3.96, "band_gap_eV": 1.71, "gap_is_direct": true, "least_direct_gap_eV": 1.71, "density_g_per_cm3": 3.81, "volume_Å3_per_atom": 11.37, "magnetic_order": "antiferromagnetic", "kind_of_order_is_decided_in_this_method": true, "net_moment_μB_per_formula_unit": 0.0, "dimensions_of_bonding": 3, "is_polar": false, "nearest_neighbours_Å": {"Cu–F": 1.84, "Mg–F": 1.92}, "neighbours": {"Cu": "6 F at 1.84 to 1.90 Å [CuF₆ octahedron, angles 81 to 98°]", "Mg": "7 F at 1.92 to 2.48 Å", "F1 and F3": "1 Cu at 1.84 to 1.85 Å and 1 Mg at 1.92 to 1.93 Å", "F2": "2 Cu at 1.88 and 1.89 Å (142° apart) and 1 Mg at 2.30 Å", "F4": "1 Cu at 1.89 Å and 2 Mg at 2.03 and 2.17 Å", "F5": "1 Cu at 1.90 Å and 2 Mg at 2.01 and 2.48 Å"}, "shortest_distances_of_other_pairs_Å": {"Cu–Mg": 3.29, "Mg–Mg": 3.4, "Cu–Cu": 3.57}, "lowest_mixture_of_other_formulas": [{"formula": "CuF3", "space_group": "R-3c", "share_of_atoms": 0.571, "formation_energy_eV_per_atom": -1.662, "structure_is_from": "our own calculations"}, {"formula": "MgF2", "space_group": "P4_2/mnm", "share_of_atoms": 0.429, "formation_energy_eV_per_atom": -3.835, "structure_is_from": "the Materials Project"}], "energy_above_that_mixture_meV_per_atom": 61}, "structure": {"cell": {"a": 4.993, "b": 9.486, "c": 7.134, "beta": 109.5}, "sites": [["Cu", "4e", 0.102, 0.2436, 0.3875], ["Mg", "4e", 0.4746, 0.0127, 0.7571], ["F", "4e", 0.1272, 0.5913, 0.2164], ["F", "4e", 0.138, 0.1871, 0.648], ["F", "4e", 0.2133, 0.6423, 0.653], ["F", "4e", 0.3527, 0.1057, -0.0057], ["F", "4e", 0.4105, 0.1172, 0.4259]], "relaxed_in": "r²SCAN", "before_relaxation": {"source": "a calculated one from the Materials Project", "space_group": "P2_1/c", "cell": {"a": 4.974, "b": 9.511, "c": 7.086, "beta": 109.3}, "sites": [["Cu", "4e", 0.1023, 0.2435, 0.391], ["Mg", "4e", 0.4734, 0.0142, 0.7548], ["F", "4e", 0.1255, 0.5917, 0.2172], ["F", "4e", 0.1432, 0.1807, 0.6527], ["F", "4e", 0.2156, 0.6445, 0.6487], ["F", "4e", 0.3515, 0.1054, 0.0003], ["F", "4e", 0.4139, 0.1173, 0.4294]]}}, "notes_on_the_results": {"notes": ["DFT reaches this structure both by itself and after a learned potential has taken the relaxation's first steps. No distortion of lower symmetry was looked for, except any that an order of spins or orbitals brings, so the crystal may be unstable against one.", "Through its 6 F, Cu shares edges with 2 Mg, and corners with 2 Cu (Cu–F–Cu 142°) and 4 Mg. Through its 7 F, Mg shares edges with 2 Cu and 2 Mg, and corners with 4 Cu.", "Another structure of this formula, one from the Materials Project in space group C2/c, lies 2 meV per atom below the crystal, which counts as a tie, and its volume is about 2% larger.", "The band gap is direct, at a point near k = (0.11, 0, 0.44). The valence bands are as high at the zone-boundary point k = (0, 0.5, 0), to within 0.01 eV. The conduction bands are as low at the zone-boundary point k = (0, 0, 0.5), to within 0.01 eV. Here k is in the reciprocal axes of the conventional cell.", "Without a U, the gap in r²SCAN of a compound with moments on an open d shell can be several times too narrow."]}, "run_times": {"relaxation_and_ground_state": ["The learned potential PET-MAD, first guess at the structure, which DFT may not use (28 atoms): 17 s on 4 vCPUs (AMD EPYC).", "r²SCAN single point, 21 runs (spin-polarised): from 9 s (28 atoms, 36 k-points) to 42 s (28 atoms, 120 k-points) on 16 vCPUs, summing to 5.8 min.", "r²SCAN single point (28 atoms, 40 k-points, light settings): 11 s on 4 vCPUs (AMD EPYC).", "r²SCAN relaxation, 4 runs (28 atoms, spin-polarised): from 12 s (60 k-points, 2 steps) to 48 s (120 k-points, 6 steps) on 16 vCPUs (AMD EPYC), summing to 99 s.", "r²SCAN single point with band energies, 3 runs (28 atoms, 120 k-points, spin-polarised): from 37 s (bands at 10 k-points) to 81 s (bands at 94 k-points) on 16 vCPUs (AMD EPYC), summing to 2.7 min.", "Together these used 2.8 vCPU-hours."]}}